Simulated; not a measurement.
{"formula": "CuInZrS3", "space_group": "Cmcm", "property": "band gap", "method": {"name": "HSE06, without phonons or spin–orbit coupling, but for the values that name the coupling", "program": "dft", "known_error": "In our tests on nine compounds of Cu with an early transition metal, HSE06 was usually too wide, by 0.3 eV on average, and in two such oxides of Ag it was within 0.25."}, "notes": ["Coordinates of k are in the reciprocal axes of the conventional cell."], "structure": {"cell": {"a": 3.707, "b": 13.98, "c": 9.779}, "sites": [["Cu", "4c", 0, 0.4616, 0.25], ["In", "4c", 0, 0.74, 0.25], ["Zr", "4a", 0, 0, 0], ["S", "4c", 0, 0.0631, 0.25], ["S", "8f", 0, 0.3756, 0.0522]], "relaxed_in": "r²SCAN", "starting_structure": "a calculated one from the Alexandria database"}, "values": {"band_gap_eV": 1.14, "gap_type": "indirect, but nearly direct", "valence_top_at": "zone-boundary point k = (0, 1, 0)", "conduction_bottom_at": "Γ", "least_direct_gap_eV": 1.15, "least_direct_gap_at": "Γ", "band_gap_with_spin_orbit_eV": 1.14}, "ground_state": {"method": "r²SCAN", "program": "dft", "energy_above_hull_meV_per_atom": 25, "band_gap_eV": 0.69, "magnetic_order": "none"}, "notes_on_the_results": {"notes": ["Spin–orbit coupling doesn't change the gap in r²SCAN on this structure, and so is taken not to change HSE06's."]}, "run_times": {"this_property": ["HSE06 single point with band energies (12 atoms, 81 k-points, bands at 7 k-points): 31 s on 16 vCPUs (AMD EPYC).", "HSE06 single point (12 atoms, 81 k-points): 1.9 min on 16 vCPUs (AMD EPYC).", "r²SCAN+SOC single point with band energies (12 atoms, 81 k-points, with a search for the band edges over many further k-points): 16 s on 16 vCPUs (AMD EPYC).", "Together these used 42 vCPU-minutes.", "Of these, the runs added for a study of the band edges with spin–orbit coupling (methods run: r²SCAN+SOC) used 4.3 vCPU-minutes.", "A calculation may also rest on runs that weren't added for it."]}}